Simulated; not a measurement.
{"formula": "Sr2Cu2NpSe5", "space_group": "C2/m", "property": "refractive index and optical absorption", "method": {"name": "r²SCAN+rVV10 by independent particles, moved to HSE06's gap, without excitons, local fields, phonons or spin–orbit coupling", "program": "dft", "known_error": "We have no test on magnets, and in our tests on 54 other crystals with direct gaps over 1.2 eV, it missed the refractive index measured below the gap by 3% on average."}, "notes": ["In a magnet one shift for all transitions is crude, and those within an ion's own shell, which colour many such crystals, are missing. With Np, spin–orbit coupling could lower the edge by anything from almost nothing to about 1.2 eV, and no value from this spectrum is corrected for that. If p, d or f levels of Np form a band edge, spin–orbit coupling mixes them, which can brighten a weak or forbidden transition, though not one that parity forbids, and can shrink the spread between polarisations. r²SCAN+rVV10 misplaces the f levels of Np, so the transitions from or to them are unreliable.", "Spin–orbit coupling, which is left out, splits a partly filled f shell, and may change the gap and this spectrum markedly.", "The onsets share the error of HSE06's gap. We have no test on such magnets, and in our tests on four magnetic dioxides of actinides HSE06 missed the measured gap by 0.3 eV on average.", "The remaining notes are on the crystal's structure and ground state.", "A partly filled 5f shell has several states in r²SCAN, and a calculation can end in one that is up to 0.1 eV per atom above the lowest, with another gap and another ranking of the magnetic orders.", "The ground state's moments on neptunium are the spins alone, without the orbital moments that spin–orbit coupling brings. The real moments on neptunium, and their order, may be quite different, or they may vanish.", "r²SCAN puts the filled 5f levels of neptunium too high and the empty ones too low, so the real gap may be much wider than r²SCAN's.", "r²SCAN+rVV10 can choose the wrong magnetic order, or give one to a crystal that really has none."], "values": {"refractive_index_at_long_wavelengths": 2.78, "electronic_permittivity": 7.75, "refractive_index_at_589_nm": 2.74, "refractive_index_at_589_nm_by_polarisation": {"at 13° from c": 2.56, "at 5° from b": 2.77, "at 39° from a": 2.91}, "birefringence_at_long_wavelengths": 0.3, "birefringence_at_589_nm": 0.349, "abbe_number": null, "onset_of_direct_absorption_at_1_per_μm_eV": 1.41, "onset_above_band_gap_eV": 0.12, "onset_of_direct_absorption_at_10_per_μm_eV": 1.87, "direct_absorption_at_589_nm_per_μm": 12, "efficiency_of_an_ideal_solar_cell_0.5_μm_thick_by_direct_absorption_percent": 29.6}, "structure": {"cell": {"a": 13.534, "b": 4.125, "c": 9.609, "beta": 116.27}, "sites": [["Sr", "4i", 0.171, 0, 0.7001], ["Cu", "4i", 0.4423, 0, 0.7061], ["Np", "2a", 0, 0, 0], ["Se", "2d", 0, 0.5, 0.5], ["Se", "4i", 0.1581, 0, 0.3117], ["Se", "4i", 0.3796, 0, 0.0669]], "relaxed_in": "r²SCAN+rVV10", "starting_structure": "a guess, made by putting other elements into a structure that a learned potential had relaxed, and scaling its cell"}, "ground_state": {"method": "r²SCAN+rVV10", "program": "dft", "energy_above_hull_meV_per_atom": 0, "magnetic_order": "antiferromagnetic"}, "notes_on_the_results": {"notes": ["Every transition is moved up by 0.68 eV, which makes the least direct gap 1.37 eV, as in HSE06. The band gap in HSE06 is 1.29 eV, and without phonons nothing is absorbed between the two.", "The transition across r²SCAN+rVV10's least direct gap is weak: its Kane energy 2|p|²/m is 0.09 eV, as a mean over polarisations. That is summed over the 2 transitions within about 0.03 eV of the lowest. The first transition at that point whose mean Kane energy is 1 eV or more lies 2.76 eV higher.", "Some polarisation reaches 1 per μm at 1.38 eV, and at 1.56 eV all of them do, a spread of 0.18 eV. The first polarisation lies at 29° from c and the last nearly perpendicular to the bc plane, 65° apart.", "Up to 8 eV, the mean ε₂, smoothed by 0.1 eV, has peaks of 3.8 at 2.0 eV and 7.2 at 5.1 eV.", "Light of 589 nm lies above the direct gap, so the index there is the real part of a complex one, which we haven't tested and which can change fast with the wavelength. The mean index doesn't rise from 656 nm to 486, where it is 3.20 and 2.82, so it has no Abbe number.", "Sunlight (AM1.5G) offers 36.0 mA/cm² above the band gap of 1.29 eV, of which a film 500 nm thick on a mirror, with no reflection at its front, absorbs 32.3 by direct transitions. With only the radiative loss of a perfect absorber with that gap, a film's efficiency would be 29.6%."]}, "run_times": {"this_property": ["HSE06 single point with band energies, 2 runs (20 atoms, 18 k-points, bands at 7 k-points, spin-polarised): 21 to 55 min each on 16 vCPUs.", "PBEsol+U single point, 2 runs (20 atoms, 8 k-points, spin-polarised): 2.4 to 3.0 min each on 4 vCPUs (Intel Xeon).", "PBEsol+U search for the lowest filling of the orbitals (20 atoms, 8 k-points, spin-polarised, light settings): 18 min on 4 vCPUs (Intel Xeon).", "r²SCAN+rVV10 single point with independent-particle optics, 2 runs (20 atoms, 96 k-points, spin-polarised): 6.8 min (1 k-point for the optics, 74 empty bands) and 69 min (133 empty bands, k·p interpolation between the k-points) on 16 vCPUs.", "Together these used 42 vCPU-hours."]}}